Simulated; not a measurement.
{"formula": "NiNb2O6", "space_group": "Pbcn", "property": "relaxed structure and ground state", "method": {"name": "r²SCAN+D3", "program": "dft", "in_general": "The crystal is relaxed with density functional theory in a plane-wave PAW code, using r²SCAN+D3, with spin. That is r²SCAN, a meta-GGA functional, with the D3(BJ) correction for dispersion forces. DFT starts from a learned potential's guess (PET-MAD or PET-OMat) where that lies near the starting structure, and from the starting structure too where the guess goes far. A few collinear magnetic orders are tried wherever a moment survives, and the relaxation keeps the starting symmetry unless such an order lowers it. All this is at 0 K, for perfectly ordered crystals, without zero-point energy, spin–orbit coupling or a Hubbard U. D3 adds an attraction between pairs of atoms, whose strength goes by their elements and their numbers of neighbours. It is used with Becke–Johnson damping and without its three-body term. D4 has one, but its pair terms differ too, since they depend on charges and have other fitted numbers. In the binding between layers, chains or molecules, that difference outweighed the triples in about half of 38 crystals that we compared. For some elements the pairs' strength can change abruptly with the number of neighbours, which put steps of up to 75 meV per atom in the energies of their measured crystals as we scaled the cells. Such steps turned up with Cr, Mn, Fe, Co, Ni, Ge, Mo, Tc, Ru, Pd, In, Sn, W, Re, Tl and Pb, though seldom with some of them."}, "notes": ["The dispersion term of r²SCAN+D3 can change abruptly with an atom's number of neighbours. As we scaled measured crystals' cells, this put steps of up to 15 meV per atom in the energies of some with Ni. We didn't check this crystal or its elements' references for such a step. One could make its cell and energy wrong."], "caution": "Some of these results are doubtful; see the notes after them.", "values": {"volume_Å3_per_atom": 11.02, "density_g_per_cm3": 5.7, "formation_energy_eV_per_atom": -2.557, "band_gap_eV": 2.39, "least_direct_gap_eV": 2.42, "magnetic_order": "ferromagnetic", "net_spin_moment_μB_per_formula_unit": 2.0, "largest_atomic_spin_moment_μB": 1.64}, "structure": {"cell": {"a": 13.998, "b": 5.665, "c": 5.001}, "sites": [["Ni", "4c", 0, 0.1533, 0.25], ["Nb", "8d", 0.1583, 0.3166, 0.7429], ["O", "8d", 0.0781, 0.1142, 0.9125], ["O", "8d", 0.0933, 0.3921, 0.4178], ["O", "8d", 0.2441, 0.3781, 0.0724]], "relaxed_in": "r²SCAN+D3", "starting_structure": "a measured one from the Crystallography Open Database", "before_relaxation": {"space_group": "Pbcn", "cell": {"a": 14.032, "b": 5.687, "c": 5.033}, "sites": [["Ni", "4c", 0, 0.1554, 0.25], ["Nb", "8d", 0.1591, 0.319, 0.745], ["O", "8d", 0.079, 0.117, 0.912], ["O", "8d", 0.094, 0.391, 0.425], ["O", "8d", 0.243, 0.378, 0.078]]}}, "measured": ["Measured at an unlisted temperature: a = 14.032 Å, b = 5.687 Å and c = 5.033 Å (Wichmann and Müller-Buschbaum, Zeitschrift für anorganische und allgemeine Chemie, 1983; COD 2002316). The relaxed volume is 1.3% smaller. In the measured cell, the relaxed fractional coordinates put every atom within 0.04 Å of its measured place."], "notes_on_the_results": {"notes": ["Relaxed NiNb₂O₆: space group Pbcn, 36 atoms in the primitive cell, 11.02 Å³ per atom, 5.70 g/cm³", "Neighbours: Ni has 6 O (2 at 2.02, 2 at 2.04 and 2 at 2.06 Å) [NiO₆ octahedron, angles 83 to 98°]. Nb has 6 O at 1.82 to 2.27 Å [NbO₆ octahedron, uneven bonds, angles 76 to 106°]. O1 has 1 Nb at 1.82 Å and 2 Ni at 2.02 and 2.04 Å. O2 has 2 Nb at 1.91 and 2.08 Å and 1 Ni at 2.06 Å. O3 has 3 Nb (1 at 1.95, 1 at 2.07 and 1 at 2.27 Å). The shortest Ni–Ni distance is 3.04 Å, Nb–Nb 3.25 Å and Ni–Nb 3.44 Å.", "Formation energy: −2.557 eV per atom, from ferromagnetic fcc Ni (space group Fm-3m), bcc Nb (space group Im-3m) and O₂ molecules.", "Magnetism: undecided, since the lowest states are too close to rank with confidence. One has opposed spins and no net moment, and the results here are for another, which is ferromagnetic, with a net moment of 2.00 μB per formula unit (μ₀M = 0.235 T). The moments within atomic spheres, whose radii are about 0.4 of each atom's shortest bond and so grow with it, are Ni 1.64, O1 0.07 μB.", "No state is clearly lower than this one, of those found from 13 collinear starts. On the structure relaxed from parallel spins, rougher runs with fewer k-points give the states these energies in meV per Ni, by the share of Ni–Ni pairs that are opposed: none at 3.04 Å, all at 4.66 Å and half at 7.51 Å, −0.3; none at 3.04 Å, none at 4.66 Å and half at 7.51 Å, 0.0; none at 3.04 Å, none at 4.66 Å and all at 7.51 Å, 0.0; parallel, 0; all at 3.04 Å, all at 4.66 Å and none at 7.51 Å, +3.8. With the full k-points, and relaxed only where that promised a gain, the best other state lies 0.3 meV per Ni lower. That is within these runs' error, and here parallel spins are shown. The gap depends on the order: in r²SCAN+D3 and on the same k-points, the other state, with opposed spins and no net moment, has a gap that is 0.09 eV wider. The list leaves out further states, from +0.9 up.", "Band gap (r²SCAN+D3): 2.39 eV, from the top of the valence bands at a point near k = (0.08, 0.09, 0.29) in the majority spin to the bottom of the conduction bands at a point near k = (0, 0, 0.17) in the other. At their nearest, the two edges' k-points lie 0.19 Å⁻¹ apart. The least direct gap within one spin is 2.42 eV, at a point near k = (0, 0, 0.16). Here k is in the reciprocal axes of the conventional cell."]}, "run_times": {"this_calculation": ["The learned potential PET-OMat, first guess at the structure, which DFT may not use (36 atoms): 10 s on 4 vCPUs (AMD EPYC).", "r²SCAN+D3 single point, 9 runs (36 atoms): from 12 s (18 k-points, light settings) to 44 s (24 k-points, spin-polarised) on 4 vCPUs (AMD EPYC), summing to 4.1 min.", "r²SCAN+D3 single point, 13 runs (spin-polarised): from 13 s (36 atoms, 18 k-points, light settings) to 1.8 min (36 atoms, 96 k-points) on 16 vCPUs (Intel Xeon), summing to 9.7 min.", "r²SCAN+D3 relaxation (36 atoms, 24 k-points, spin-polarised, 6 steps): 37 s on 16 vCPUs (Intel Xeon).", "r²SCAN+D3 single point with band energies, 3 runs (36 atoms, 96 k-points, spin-polarised): from 38 s (bands at 10 k-points) to 60 s (bands at 41 k-points) on 16 vCPUs (Intel Xeon), summing to 2.5 min.", "s-dftd3, D3 dispersion energies at several volumes (36 atoms): 1 s on 4 vCPUs (AMD EPYC).", "Together these used 3.7 vCPU-hours."]}}